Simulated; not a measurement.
{"material": "monolayer PtTe₂ on Ag(100)", "family": "contacts to monolayer semiconductors", "design": {"channel": "1T-PtTe2", "contact": "Ag", "face": "(100)"}, "system": "monolayer PtTe₂ on Ag(100)", "channel": "PtTe₂", "contact": "Ag", "contact_structure": "fcc", "contact_face": "(100)", "method": "One unstrained sheet on a slab of the contact, relaxed in r²SCAN+rVV10 by our DFT code, with 0.1 eV of Gaussian smearing, from a structure that the learned potential PET-MAD had chosen and relaxed. The Fermi level and the electrostatic potential are from r²SCAN+rVV10 single points in our DFT code. The work of separation is from r²SCAN+rVV10 single points on the whole and its two parts, in our DFT code. The free sheet's HSE06 band edges, from our DFT code, with corrections for spin–orbit coupling and the k-mesh from r²SCAN+rVV10 in VASP 6.6.1 (our patched build), are placed by the electrostatic potential at the sheet's innermost atoms. The values are the cells' weighted mean. The sheet can shift the work function even of this contact's underside, so that is taken from a single point on each bare slab, with the contact's atoms left in place, in r²SCAN+rVV10 in our DFT code. The change in the vacuum level is counted from that bare underside too, so it includes any change that the sheet makes by moving the contact's top atoms.", "check_against_measurements": {"summary": "Against published spectra of 18 monolayers on clean conductors (such as those of Bruix et al.), hole barriers were 0.20 eV off (root mean square, and 0.64 at worst), and the change from one channel to another 0.13 eV off, while three monolayer transistors' electron barriers (Xing et al. and Liu et al.) were 0.16 to 0.63 eV under the calculated ones. The change from one contact to another is much less sure: in those spectra it was 0.23 eV off, no better than predicting no change (0.20), and in devices, mostly of thicker flakes that were calculated as one sheet, it was 0.34 eV off against 0.42, a gain that rests on one laboratory's series, with only 5 of 14 large calculated changes measured at half their size or more. One more measured contact gave no result, as its relaxation didn't settle. A later comparison, with one spectrum each of MoSSe, WSSe, PtTe₂, phosphorene, arsenene and PbI₂ (such as that of Sakano et al.), was worse: their hole barriers were 0.38 eV off (0.73 for phosphorene), and a change of channel 0.41 eV, against 0.73 for predicting none. Beyond those, only the dichalcogenides of Mo and W, PtSe₂, InSe and GaSe were compared. The other properties, the metallic compounds and most of the other contacts weren't.", "properties": {"electron barrier": {"bar": "missed, with an error of 0.23 eV in a change of contact in spectra, against 0.20 for predicting no change, though it met the bar in devices and, over all the spectra, for a change of channel", "least_change_taken_as_resolved": "0.45 eV"}, "hole barrier": {"bar": "missed, with an error of 0.23 eV in a change of contact in spectra, against 0.20 for predicting no change, though it met the bar in devices and, over all the spectra, for a change of channel", "least_change_taken_as_resolved": "0.45 eV"}}, "failed": {"a barrier's change between two contacts, against spectra": "an error in a change of 0.23 eV, against a bar of 0.40 and 0.20 for predicting no change, though it beat that against devices"}}, "limits": "This is an ideal, clean and static contact to an undoped sheet, unlike a metal that is evaporated straight onto one. The free sheet's edges are moved rigidly, which leaves out the contact's screening of the gap and the mixing of their states. Barriers read from transistors can be far lower. Only pure Fe, Co and Ni have spin, and no charge density wave is looked for, though a contact's free top layer can relax into one. A thin slab's work function and the change in its vacuum level swing with its thickness, and the sheet can settle differently on each slab. Here the two slabs' changes are 0.10 eV apart (2.3% of the work function).", "caution": "Some of these results are doubtful; see the notes after them.", "definitions": "The electron barrier is the sheet's conduction edge less the Fermi level, and the hole barrier the Fermi level less its valence edge. The spacing is between the two facing planes of atoms. The work of separation parts the two without letting either relax.", "free_sheet": {"structure": "1T", "lattice_A": [3.959, 3.959], "ionisation_energy_eV": 4.578, "electron_affinity_eV": 3.926}, "values": {"electron_barrier_eV": null, "hole_barrier_eV": null, "work_function_of_slab_underside_eV": 4.266, "vacuum_level_change_on_adding_sheet_eV": 0.28, "rigid_work_of_separation_J_per_m2": 0.953, "spacing_between_outer_planes_A": 2.622}, "cells": [{"contact_thickness": "5 planes", "contact_strains": [0.0092, -0.0289], "area_A2": 40.71, "weight": 0.5, "values": {"electron_barrier_eV": null, "hole_barrier_eV": null, "work_function_of_slab_underside_eV": 4.236, "vacuum_level_change_on_adding_sheet_eV": 0.329, "rigid_work_of_separation_J_per_m2": 0.951, "spacing_between_outer_planes_A": 2.632}, "largest_force_eV_per_A": 0.004, "structure_from_learned_potential": {"cell_A": [[3.959, 0.0, 0.0], [-1.979, 10.285, 0.0], [0.0, 0.0, 27.88]], "symbols": ["Te", "Pt", "Te", "Te", "Pt", "Te", "Te", "Pt", "Te", "Ag", "Ag", "Ag", "Ag", "Ag", "Ag", "Ag", "Ag", "Ag", "Ag", "Ag", "Ag", "Ag", "Ag", "Ag", "Ag", "Ag", "Ag", "Ag", "Ag", "Ag", "Ag", "Ag", "Ag", "Ag"], "positions_A": [[1.152, 6.973, 20.88], [1.151, 9.265, 19.445], [3.145, 8.12, 18.017], [3.135, 10.426, 20.863], [3.142, 12.688, 19.388], [5.134, 11.524, 17.954], [1.158, 13.818, 20.836], [1.153, 16.121, 19.434], [3.11, 14.997, 17.962], [1.987, 2.059, 15.376], [0.007, -0.003, 15.389], [1.969, 6.171, 15.406], [-0.003, 4.11, 15.365], [-0.006, 8.221, 15.34], [0.0, 2.057, 13.292], [1.979, 0.0, 13.292], [0.0, 6.171, 13.292], [1.979, 4.114, 13.292], [1.979, 8.228, 13.292], [1.979, 2.057, 11.179], [0.0, 0.0, 11.179], [1.979, 6.171, 11.179], [0.0, 4.114, 11.179], [0.0, 8.228, 11.179], [0.0, 2.057, 9.063], [1.979, 0.0, 9.063], [0.0, 6.171, 9.063], [1.979, 4.114, 9.063], [1.979, 8.228, 9.063], [1.979, 2.057, 7.0], [0.0, 0.0, 7.0], [1.979, 6.171, 7.0], [0.0, 4.114, 7.0], [0.0, 8.228, 7.0]]}, "structure_after_dft": {"cell_A": [[3.959, 0.0, 0.0], [-1.979, 10.285, 0.0], [0.0, 0.0, 27.88]], "symbols": ["Te", "Pt", "Te", "Te", "Pt", "Te", "Te", "Pt", "Te", "Ag", "Ag", "Ag", "Ag", "Ag", "Ag", "Ag", "Ag", "Ag", "Ag", "Ag", "Ag", "Ag", "Ag", "Ag", "Ag", "Ag", "Ag", "Ag", "Ag", "Ag", "Ag", "Ag", "Ag", "Ag"], "positions_A": [[1.146, 6.964, 20.82], [1.142, 9.259, 19.402], [3.134, 8.116, 18.001], [3.127, 10.414, 20.803], [3.14, 12.684, 19.357], [5.13, 11.529, 17.946], [1.158, 13.815, 20.781], [1.148, 16.114, 19.392], [3.103, 14.99, 17.946], [1.993, 2.057, 15.336], [0.017, 0.002, 15.341], [1.96, 6.175, 15.352], [-0.009, 4.109, 15.325], [-0.003, 8.225, 15.31], [0.0, 2.057, 13.271], [1.979, 0.0, 13.271], [0.0, 6.171, 13.271], [1.979, 4.114, 13.271], [1.979, 8.228, 13.271], [1.979, 2.057, 11.186], [0.0, 0.0, 11.186], [1.979, 6.171, 11.186], [0.0, 4.114, 11.186], [0.0, 8.228, 11.186], [0.0, 2.057, 9.104], [1.979, 0.0, 9.104], [0.0, 6.171, 9.104], [1.979, 4.114, 9.104], [1.979, 8.228, 9.104], [1.979, 2.057, 7.063], [0.0, 0.0, 7.063], [1.979, 6.171, 7.063], [0.0, 4.114, 7.063], [0.0, 8.228, 7.063]]}}, {"contact_thickness": "6 planes", "contact_strains": [0.0092, -0.0289], "area_A2": 40.71, "weight": 0.5, "values": {"electron_barrier_eV": null, "hole_barrier_eV": null, "work_function_of_slab_underside_eV": 4.295, "vacuum_level_change_on_adding_sheet_eV": 0.232, "rigid_work_of_separation_J_per_m2": 0.954, "spacing_between_outer_planes_A": 2.613}, "largest_force_eV_per_A": 0.005, "structure_from_learned_potential": {"cell_A": [[3.959, 0.0, 0.0], [-1.979, 10.285, 0.0], [0.0, 0.0, 29.986]], "symbols": ["Te", "Pt", "Te", "Te", "Pt", "Te", "Te", "Pt", "Te", "Ag", "Ag", "Ag", "Ag", "Ag", "Ag", "Ag", "Ag", "Ag", "Ag", "Ag", "Ag", "Ag", "Ag", "Ag", "Ag", "Ag", "Ag", "Ag", "Ag", "Ag", "Ag", "Ag", "Ag", "Ag", "Ag", "Ag", "Ag", "Ag", "Ag"], "positions_A": [[1.152, 6.965, 22.986], [1.15, 9.254, 21.549], [3.143, 8.109, 20.121], [3.134, 10.41, 22.971], [3.14, 12.679, 21.504], [5.131, 11.518, 20.068], [1.156, 13.811, 22.95], [1.153, 16.111, 21.542], [3.11, 14.984, 20.074], [1.988, 2.059, 17.487], [0.009, -0.001, 17.498], [1.97, 6.171, 17.518], [-0.001, 4.11, 17.472], [-0.004, 8.223, 17.445], [0.0, 2.057, 15.399], [1.979, 0.0, 15.399], [0.0, 6.171, 15.399], [1.979, 4.114, 15.399], [1.979, 8.228, 15.399], [1.979, 2.057, 13.288], [0.0, 0.0, 13.288], [1.979, 6.171, 13.288], [0.0, 4.114, 13.288], [0.0, 8.228, 13.288], [0.0, 2.057, 11.18], [1.979, 0.0, 11.18], [0.0, 6.171, 11.18], [1.979, 4.114, 11.18], [1.979, 8.228, 11.18], [1.979, 2.057, 9.064], [0.0, 0.0, 9.064], [1.979, 6.171, 9.064], [0.0, 4.114, 9.064], [0.0, 8.228, 9.064], [0.0, 2.057, 7.0], [1.979, 0.0, 7.0], [0.0, 6.171, 7.0], [1.979, 4.114, 7.0], [1.979, 8.228, 7.0]]}, "structure_after_dft": {"cell_A": [[3.959, 0.0, 0.0], [-1.979, 10.285, 0.0], [0.0, 0.0, 29.986]], "symbols": ["Te", "Pt", "Te", "Te", "Pt", "Te", "Te", "Pt", "Te", "Ag", "Ag", "Ag", "Ag", "Ag", "Ag", "Ag", "Ag", "Ag", "Ag", "Ag", "Ag", "Ag", "Ag", "Ag", "Ag", "Ag", "Ag", "Ag", "Ag", "Ag", "Ag", "Ag", "Ag", "Ag", "Ag", "Ag", "Ag", "Ag", "Ag"], "positions_A": [[1.149, 6.957, 22.901], [1.141, 9.252, 21.484], [3.13, 8.109, 20.079], [3.128, 10.41, 22.884], [3.144, 12.677, 21.435], [5.136, 11.519, 20.019], [1.162, 13.808, 22.86], [1.151, 16.107, 21.474], [3.105, 14.984, 20.022], [1.993, 2.057, 17.432], [0.019, -0.0, 17.435], [1.958, 6.176, 17.449], [-0.012, 4.11, 17.418], [-0.001, 8.223, 17.402], [0.0, 2.057, 15.364], [1.979, 0.0, 15.364], [0.0, 6.171, 15.364], [1.979, 4.114, 15.364], [1.979, 8.228, 15.364], [1.979, 2.057, 13.285], [0.0, 0.0, 13.285], [1.979, 6.171, 13.285], [0.0, 4.114, 13.285], [0.0, 8.228, 13.285], [0.0, 2.057, 11.21], [1.979, 0.0, 11.21], [0.0, 6.171, 11.21], [1.979, 4.114, 11.21], [1.979, 8.228, 11.21], [1.979, 2.057, 9.136], [0.0, 0.0, 9.136], [1.979, 6.171, 9.136], [0.0, 4.114, 9.136], [0.0, 8.228, 9.136], [0.0, 2.057, 7.095], [1.979, 0.0, 7.095], [0.0, 6.171, 7.095], [1.979, 4.114, 7.095], [1.979, 8.228, 7.095]]}}], "notes_on_the_results": {"why_null": "Values of electron_barrier_eV and hole_barrier_eV that aren't known to be sound are left out.", "notes": ["some of the sheet's atoms lie about a bond's length from the contact's, so mixed states may lie in its gap"]}, "run_times": ["starting structure from the learned potential PET-MAD, 2 runs (34 to 39 atoms): 20 to 22 s each on 16 vCPUs (Intel Xeon).", "r²SCAN+rVV10 relaxation in our DFT code, 2 runs (34 to 39 atoms): 208 to 216 s each on 16 vCPUs (AMD EPYC, Intel Xeon).", "r²SCAN+rVV10 single point in our DFT code, 2 runs (34 to 39 atoms): 123 to 147 s each on 16 vCPUs (AMD EPYC).", "r²SCAN+rVV10 single points on the whole and its two parts in our DFT code, 2 runs (34 to 39 atoms): 83 to 130 s each on 16 vCPUs (AMD EPYC).", "single point in r²SCAN+rVV10, in our DFT code, 2 runs (25 to 30 atoms): 52 s each on 8 vCPUs (AMD EPYC)."]}